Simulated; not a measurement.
{"formula": "NaNbO2F2", "space_group": "P2_1/c", "property": "large polarons", "method": {"name": "r²SCAN, by Fröhlich's model and Feynman's solution of it, from the band masses, the Born charges and the vibrations at Γ", "program": "dft", "known_error": "In our tests on six simple semiconductors and halides, the electrons' coupling lay within 20% of the value that follows from measurements in five (listed by Devreese, arXiv:cond-mat/0004497) and was half of it in CuCl (whose measured phonon we took from memory), and holes, edges of d or f bands and compounds of Pb, Bi or Po weren't tested."}, "notes": ["Here k is in the reciprocal vectors of the cell that is given.", "The remaining notes are on the crystal's structure and ground state.", "In a wide-gap oxide of Ti, V, Nb, Ta, Mo or W, the gap in r²SCAN is typically 0 to 15% below the measured edge of absorption, by our tests."], "values": {"electron_frohlich_coupling": null, "electron_polaron_binding_meV": null, "electron_polaron_mass_m_e": null, "hole_frohlich_coupling": null, "hole_polaron_binding_meV": null, "hole_polaron_mass_m_e": null, "mean_longitudinal_polar_phonon_meV": 68}, "structure": {"cell": {"a": 7.939, "b": 5.383, "c": 7.599, "beta": 101.64}, "sites": [["Na", "4e", 0.1444, 0.2239, 0.3748], ["Nb", "4e", 0.3447, 0.7309, 0.1789], ["O", "4e", 0.3224, 0.648, 0.9435], ["O", "4e", 0.4549, 0.0671, 0.7906], ["F", "4e", 0.1198, 0.5576, 0.1886], ["F", "4e", 0.1903, 0.0267, 0.1176]], "relaxed_in": "r²SCAN", "starting_structure": "a calculated one from the Materials Project"}, "ground_state": {"method": "r²SCAN", "program": "dft", "energy_above_hull_meV_per_atom": 0, "magnetic_order": "none"}, "notes_on_the_results": {"notes": ["ε∞ is 3.22 and ε₀ is 14.4, and 1/ε∞ − 1/ε₀, as a mean over directions, is 0.240. The longitudinal polar modes that screen most lie between 25 and 113 meV. One mean stands for them only roughly.", "Electrons, at the zone-boundary point k = (0.5, 0, 0): their bands are flat in some direction, so they have no mass, and the model doesn't apply.", "Holes, at the zone-boundary point k = (0.5, 0.5, 0): their bands are flat in some direction, so they have no mass, and the model doesn't apply."]}, "run_times": {"this_property": ["r²SCAN DFPT Γ-point phonons, permittivity and Born charges with their ground state (24 atoms, 32 k-points, further k-points of its own for the field's response): 47 s on 16 vCPUs (AMD EPYC).", "r²SCAN single point with band energies, 2 runs (24 atoms, 32 k-points, bands at 105 k-points): 15 to 16 s each on 16 vCPUs (AMD EPYC).", "Together these used 21 vCPU-minutes."]}}